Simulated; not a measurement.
{"film": "amorphous In–Ga oxide (In:Ga = 1:1)", "defect": "one added H", "method": "Plane-wave PAW DFT in VASP 6.6.1, with the potentials In_d, Ga_d_GW, Zn, O and H, at 450 eV, in a periodic amorphous cell of about 72 metal atoms, made self-consistent at the one k-point (¼, ¼, ¼). Each run begins with a rough one in PBEsol, which in a charged cell gives a BRMIX warning, as it starts from neutral atoms. Every run is a single point at a structure that r²SCAN relaxed in our DFT code, in a cell that a learned potential had quenched. A defect's structure is a minimum from a search about one site. It needn't be the lowest there, nor its charge the stable one. The cell has one defect for about 100 O, and a uniform background cancels any charge. Its O are matched to the perfect film's by the least movement, which also names any vacant site, and a distance from the defect is from the nearest of that site and its H. r²SCAN and LAK are meta-GGAs, and HSE06 is a screened hybrid. A quadrupole coupling, as NMR sees it, is C_Q = eQV_zz/h, where V_zz is the largest principal value in size of the electric field gradient at the nucleus, with the atoms at rest and no spin. η is that tensor's asymmetry, from 0 to 1, and near 1 the sign of C_Q means little. Q is 2.85783 for ²H, −25.58 for ¹⁷O, 772 for ¹¹⁵In, 107 for ⁷¹Ga and 122 for ⁶⁷Zn, in mb (Pyykkö, Mol. Phys. 116, 1328, 2018), the last good to 8%. The cores are frozen, so their polarisation is left out. The atoms described are any H, any hydroxyl's O, the nearest metal to any H on metal and, where electrons are trapped, the nearby metal or pair of metals whose spheres gain most s electrons in r²SCAN. Beside an H, those must also match the metals that hold the electrons in our DFT code. If that leaves no O or no metal, the most changed one is added, which is that within 4 Å whose 1s level the defect moves most, up or down. In, Ga and Zn count as bonded to O within 2.65, 2.35 and 2.5 Å, and to H within 2.45, 2.2 and 2.25, and H to O within 1.3.", "film's_making": "The film is modelled by 8 cubic, periodic and stoichiometric cells of 180 atoms, with no surface and no hydrogen of their own. A learned potential cooled each from a melt, at 10 K/ps from 1,900 to 700 K, at no pressure. r²SCAN relaxed the cells to zero pressure, though a cube keeps a shear stress of about 1 GPa, and aged them: it put a vacancy (neutral, and +2) or a proton at each O, or a hydride beside each metal atom, relaxed, undid that and relaxed again, and kept any form that was over 0.04 eV lower with no O–O or metal–metal bond. A wider search can still find lower ones. A sputtered or ALD film isn't made so, and its structure may differ.", "known_errors": "Against PySCF's r²SCAN with all electrons in 11 small molecules, the gradients at In, Ga and Zn were on average 10 to 12% too small with the usual potentials, and 2 to 4% with semicore ones, which free the next s and p shells. With either they were about 4% too small at O, and 3% too large at H. In four cells of amorphous InGaZnO₄, semicore potentials raised In's by 10%, Ga's by 9% and Zn's by 4%. No value here is corrected for that. In five defects' cells with the usual potentials, a cutoff of 600 eV or four k-points moved an element's in r²SCAN by under 1% on average. No larger cell was tried, and no second code has repeated a film.", "lab_check": "Against seven measured couplings of Zn, Ga and O in crystalline oxides and hydroxides, r²SCAN's median miss was 20%, which misses our bar of 15%, LAK's 20% and HSE06's 18%. r²SCAN's were 20 to 26% too small at three Ga, 43% at the one Zn, and up to 17% too large at three O. With semicore potentials, which we tried afterwards, its median miss was 18%. We found none at In or H, or in a film.", "series": "Quadrupole couplings: added H atoms in amorphous In–Ga oxide (In:Ga = 1:1)", "cell": {"name": "cell 8, site 169", "atoms_with_no_defect": "In36 Ga36 O108", "side_Å": 13.16, "film's_density_g/cm³": 6.02}, "charge": "−1", "hydrogen_is": "H on metal", "atoms_within_4_Å_of_the_defect_or_described_below,_by_their_numbers_in_this_cell,_xyz_in_Å": "H 180: 0.00 0.00 0.00; Ga 66: -0.16 0.76 -1.33; In 7: -0.74 -0.80 1.70; O 142: 1.38 -1.32 1.16; O 78: -2.06 0.67 1.02; O 101: 1.17 -0.44 -2.14; O 109: -0.88 -2.45 0.24; O 166: 0.04 2.56 -0.58; In 29: 2.64 -0.67 -0.54; O 169: -2.05 0.83 -1.79; O 119: 2.62 1.49 -0.12; Ga 54: -3.04 0.10 -0.45; O 111: -0.21 1.69 -3.08; In 9: 0.98 -3.38 0.31; O 108: -0.62 0.48 3.49; In 19: -0.53 3.67 1.16; Ga 52: -2.52 -2.99 -0.25; O 156: -2.89 -1.73 2.05; Ga 48: 3.42 1.27 1.55; In 34: 1.98 3.40 -0.70", "about_this_form": ["This form came from a search for H on metal, which usually isn't the lowest at this charge: in r²SCAN a hydroxyl beside a metal–metal bond is often lower."], "nuclei": [{"nucleus": "²H of atom 180", "is": "an H on metal", "neighbours_(and_how_many_O_each_metal_has)": "Ga at 1.55 Å (4 O), In at 2.02 Å (6 O); nearest O at 2.23 and 2.39 Å", "C_Q_MHz": {"r²SCAN": 0.103, "LAK": 0.107, "HSE06": 0.104}, "η": {"r²SCAN": 0.11, "LAK": 0.12, "HSE06": 0.1}}, {"nucleus": "¹⁷O of atom 78", "is": "the most changed O within 4 Å", "neighbours_(and_how_many_O_each_metal_has)": "Ga at 1.86 Å (4 O), Ga at 1.95 Å (6 O), In at 2.09 Å (6 O)", "from_the_defect_Å": 2.39, "in_the_perfect_film": "Ga at 1.86 Å (4 O), Ga at 1.91 Å (5 O), In at 2.03 Å (6 O)", "moved_from_there_Å": 1.17, "in_the_perfect_film_in_r²SCAN": {"C_Q_MHz": 4.2, "η": 0.17}, "C_Q_MHz": {"r²SCAN": 5.51, "LAK": 5.21, "HSE06": 5.67}, "η": {"r²SCAN": 0.22, "LAK": 0.22, "HSE06": 0.22}}, {"nucleus": "⁷¹Ga of atom 66", "is": "the nearest metal to an H on metal", "neighbours": "O at 1.95, 1.95, 1.97 and 1.97 Å; H at 1.55 Å; nearest metal In at 2.82 Å", "from_the_defect_Å": 1.55, "in_the_perfect_film": "O at 1.87, 1.90, 1.91, 2.01 and 2.02 Å; nearest metal In at 2.79 Å", "moved_from_there_Å": 0.13, "in_the_perfect_film_in_r²SCAN": {"C_Q_MHz": 15.5, "η": 0.71}, "C_Q_MHz": {"r²SCAN": -30.1, "LAK": -30.2, "HSE06": -30.9}, "η": {"r²SCAN": 0.63, "LAK": 0.63, "HSE06": 0.63}}], "other_atoms_within_4_Å": {"columns": "the atom (and its neighbours), its distance from the defect in Å, C_Q in MHz in the perfect film in r²SCAN, the same here in r²SCAN, LAK and HSE06, and η here in r²SCAN", "rows": ["In 7 (6 O and 1 H, was 6 O) 2.02 -228 195 192 204 0.84", "O 142 (In4) 2.23 2.58 2.03 1.90 2.17 0.81", "O 101 (In3Ga) 2.48 3.53 -2.52 -2.46 -2.60 0.85", "O 109 (In2Ga) 2.61 4.46 4.38 4.00 4.64 0.79", "O 166 (In3Ga) 2.62 -3.90 -3.37 -3.23 -3.48 0.97", "In 29 (6 O) 2.77 -103 -97 -97 -102 0.13", "O 169 (In2Ga2) 2.85 -2.11 2.03 1.97 2.07 0.71", "O 119 (In2Ga) 3.01 5.41 5.46 5.07 5.71 0.34", "Ga 54 (4 O) 3.07 16.4 14.7 14.8 15.2 0.44", "O 111 (In3Ga) 3.52 -2.75 2.38 2.24 2.49 0.91", "In 9 (5 O) 3.53 338 311 307 328 0.45", "O 108 (In3Ga) 3.58 1.78 1.83 1.75 1.90 0.68", "In 19 (6 O) 3.88 306 308 304 320 0.33", "Ga 52 (4 O) 3.92 -16.2 16.4 16.5 17.0 0.78", "O 156 (In2Ga) 3.95 4.51 -4.51 -4.31 -4.67 0.68", "Ga 48 (4 O) 3.97 23.8 25.7 25.8 26.6 0.31", "In 34 (5 O) 3.99 149 158 157 166 0.40"]}, "run_times": ["r²SCAN ground state, with core levels and field gradients, in VASP, 2 runs (180 to 181 atoms): 674 to 702 s each on 16 vCPUs (AMD EPYC, Intel Xeon).", "LAK ground state, with core levels and field gradients, in VASP (181 atoms): 578 s on 16 vCPUs (AMD EPYC).", "HSE06 ground state, with core levels and field gradients, in VASP (181 atoms): 2,899 s on 16 vCPUs (AMD EPYC)."]}